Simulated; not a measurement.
{"formula": "MgZrCu2", "space_group": "P6_3/mmc", "property": "Bader charges", "method": {"name": "r²SCAN, with Bader's analysis of the density", "program": "our DFT code", "known_error": "In our tests on over 100 crystals, our DFT code's and VASP's mean charges of an element differed by 0.01 e in the median, and by about 0.3 e at most, in perchlorates, where our DFT code's match a calculation with all the electrons."}, "notes": ["A Bader charge is not an oxidation state: in a salt it's usually smaller, and in an alloy it also counts how the atoms share the space.", "Our own script averages the atoms' charges, and gives any maximum of the density on a bond between two like atoms of a non-metal or metalloid to those atoms.", "Electrons between the atoms, as in an electride, count as an atom's unless the density has a maximum there."], "structure": {"cell": {"a": 4.4, "c": 7.808}, "sites": [["Mg", "2a", 0, 0, 0], ["Zr", "2c", "1/3", "2/3", 0.25], ["Cu", "4f", "1/3", "2/3", 0.5908]], "relaxed_in": "r²SCAN", "starting_structure": "a calculated one from the Open Quantum Materials Database"}, "values": {"mean_charges_e": {"Mg": 1.52, "Zr": 1.37, "Cu": -1.44}, "mean_basin_volumes_Å3": {"Mg": 6.2, "Zr": 16.4, "Cu": 21.4}}, "ground_state": {"method": "r²SCAN", "program": "our DFT code", "energy_above_hull_meV_per_atom": 35, "magnetic_order": "none"}, "notes_on_the_results": {"notes": ["The remaining notes are on the crystal's structure and ground state.", "The crystal lies 35 meV per atom above another structure of this formula, one built by analogy with a form of ZrCu₂Zn, in space group Fm-3m."]}, "run_times": {"this_property": ["Our DFT code, r²SCAN single point with Bader charges (8 atoms, 847 k-points): 14 s on 4 vCPUs (AMD EPYC)."]}}